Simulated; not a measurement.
{"molecule": "P(SiH3)", "what": "The cross section and rate for the ionisation of (silyl)phosphorus by electrons, with its polarisability, in the gas", "formula": "H3PSi", "ligands": {"SiH3": "silyl"}, "about": "Each species is calculated as one molecule in vacuum, in its lowest form found. Molecules are chosen to fill series, and some have never been made.", "series": ["The ions of M(SiH3), in the gas", "The ions of PX, in the gas", "The ions of PHₙ(SiH3), in the gas", "The ions of P(SiH3)ₙ, in the gas"], "method": {"structure": "The lowest form found of the neutral, a triplet, from starts that the learned potential OrbMol-v2 proposed. It was relaxed in ωB97X-D3(BJ), in PySCF.", "cross_section": "The binary-encounter-Bethe (BEB) model of Kim and Rudd (Phys. Rev. A 50, 3954), a formula with no fitted constant, on the binding and kinetic energies of Hartree–Fock orbitals from PySCF 2.15.1. Those are in def2-TZVP. The level with the largest share (96%) of the orbital that ωB97X-D3(BJ)'s ion lacks is moved to ωB97M-V's vertical ionisation energy, as is any that lies above that, and the others keep Hartree–Fock's energies, which are often too deep. The rates depend strongly on those levels, so they're rougher than the peak. It's the total over all the ions that a collision gives, but leaves out excitation followed by autoionisation. Orbitals of like energies are listed together. Atoms beyond Ne have that basis uncontracted, and SBKJC core potentials, after Huo and Kim (Chem. Phys. Lett. 319, 576). Ionisation from those cores is left out.", "on_G₀W₀'s_levels": "The same sum, on ωB97X-D3(BJ)'s orbitals in that basis, with their binding energies from PySCF's G₀W₀ (density-fitted, by analytic continuation), and with no level moved. Each estimates a band of the photoelectron spectrum, without spin–orbit coupling, though beyond about 20 eV a real band often breaks up into satellites. Levels that DFT puts deeper than 40 eV only keep DFT's energies, and are marked so. A level's make-up is Löwdin's, in the free atoms' orbitals. Each spin has levels of its own, which only roughly stand for the ion's multiplets.", "dipole_and_polarisability": "ωB97M-V without its VV10 term, in PySCF, with all electrons in x2c-TZVPPall and diffuse functions. The polarisability is the electronic part alone, from the dipole in small static fields."}, "checks_against_measurements": ["On 13 measured peak cross sections of main-group molecules (etchants, CO2 and halides of Si, Ga, Ge and Sn), BEB on Hartree–Fock's levels is off by a mean of 1.54 Å² (20.6%), and it misses the limits that were set beforehand (20% in values, 50% in their differences, and 85% of those with the right sign). Its mean signed error is -9.8%, and its largest is 3.71 Å². Its differences between related molecules are 38% off, and 10 of the 11 that are clearly not zero have the right sign. On those 13, BEB on G₀W₀'s levels is off by 22.7%, and misses the limits too. On 7 more (alcohols, oxides of nitrogen and C2H2), which are too few to judge, the two are off by 12.5% and 20.6%, or 16.1% and 19.5% with a rough value for SiMe4.", "The rates, and the cross sections away from the peak, aren't checked.", "On 240 measured photoelectron bands up to 20 eV, of 50 small closed-shell molecules with no metal (matched in order), G₀W₀ is off by a mean of 0.24 eV (1.6%) and at most 1.0 eV, which passes the limit of 3% that was set beforehand. On 58 measured first bands of closed shells, many with heavy atoms, G₀W₀ is off by a mean of 0.15 eV (1.3%) and at most 0.5 eV, which passes the limit of 3% that was set beforehand. Radicals' aren't checked.", "On 16 measured polarisabilities (of hydrides, halides, three metallocenes and OsO4), ωB97M-V is off by a mean of 0.31 Å³ (3.6%), which passes the limit of 6% that was set beforehand, as do its trends. It had no case like this one, so this counts as unchecked."], "vertical_ionisation_energy_eV": {"ωB97M-V": 9.49, "PBE0-D3(BJ)": 9.66, "r²SCAN-D4": 9.68, "B2GP-PLYP-D3(BJ)": 9.6, "CCSD(T)": 9.66}, "Hartree–Fock_orbitals_[binding_eV,kinetic_eV,electrons]": [[10.4, 15.2, 3, "moved to the ionisation energy"], [11.1, 15.3, 1], [13.3, 14.3, 2], [13.7, 13.9, 2], [16.7, 11.1, 1], [18.8, 10.4, 1], [20.6, 8.1, 1], [23.4, 8.6, 1]], "BEB_cross_section_Å²": {"10 eV": 0.166, "12 eV": 0.906, "15 eV": 2.25, "20 eV": 4.42, "30 eV": 7.08, "50 eV": 8.53, "70 eV": 8.42, "100 eV": 7.7, "200 eV": 5.57, "500 eV": 3.04, "1000 eV": 1.79}, "its_peak": {"eV": 56, "Å²": 8.57}, "BEB_rate_coefficient_for_Maxwellian_electrons_m³_per_s": {"kT = 2 eV": {"value": 4.2e-16, "with_the_methods'_highest_and_lowest_ionisation_energies": [3.8e-16, 4.2e-16]}, "kT = 3 eV": {"value": 3e-15, "with_the_methods'_highest_and_lowest_ionisation_energies": [2.8e-15, 3e-15]}, "kT = 5 eV": {"value": 1.7e-14, "with_the_methods'_highest_and_lowest_ionisation_energies": [1.6e-14, 1.7e-14]}, "kT = 10 eV": {"value": 7.4e-14, "with_the_methods'_highest_and_lowest_ionisation_energies": [7.2e-14, 7.4e-14]}}, "on_G₀W₀'s_levels": {"G₀W₀_levels_[binding_eV,kinetic_eV,electrons,make-up]": [[9.8, 15.6, 2, "90% P 3p"], [10.2, 14.8, 1, "60% P 3p"], [11.0, 15.3, 1, "60% P 3p"], [12.8, 14.2, 2, "56% H 1s, 39% Si 3p"], [13.1, 14.0, 2, "52% H 1s, 38% Si 3p"], [16.2, 10.9, 1, "47% P 3s, 23% H 1s"], [17.3, 10.5, 1, "35% H 1s, 29% Si 3s"], [19.0, 7.9, 1, "39% Si 3s, 31% P 3s"], [20.2, 8.4, 1, "62% P 3s, 20% Si 3s"]], "BEB_cross_section_Å²": {"10 eV": 0.0314, "12 eV": 0.676, "15 eV": 2.1, "20 eV": 4.38, "30 eV": 7.22, "50 eV": 8.72, "70 eV": 8.6, "100 eV": 7.86, "200 eV": 5.69, "500 eV": 3.1, "1000 eV": 1.82}, "its_peak": {"eV": 56, "Å²": 8.76}, "BEB_rate_coefficient_for_Maxwellian_electrons_m³_per_s": {"kT = 2 eV": 3.4e-16, "kT = 3 eV": 2.7e-15, "kT = 5 eV": 1.6e-14, "kT = 10 eV": 7.4e-14}, "agreement": "Its first level, at 9.84 eV, is 4% above ωB97M-V's vertical ionisation energy without its spin–orbit shift. Its peak is 2% above that on Hartree–Fock's levels, and its rate at kT = 3 eV is 11% below theirs."}, "in_ωB97M-V": {"dipole_moment_D": 0.42, "mean_polarisability_Å³": 8.56}, "atoms_in_ωB97X-D3(BJ)_Å": "P 0.000 0.000 0.000; Si 0.284 -0.944 2.007; H 0.502 0.104 3.035; H -0.919 -1.734 2.372; H 1.463 -1.847 1.981", "run_times": ["ωB97X-D3(BJ) relaxations of a neutral species, with its vibrations, and its single points in four functionals and with spin–orbit coupling, and its ions at that structure, its Hartree–Fock orbitals and its dipole in small fields, in PySCF (5 atoms): 122 s on 4 vCPUs (AMD EPYC).", "ωB97X-D3(BJ) single points of a neutral and its cation, with the neutral's Hartree–Fock orbitals and G0W0 levels, in PySCF (5 atoms): 16 s on 4 vCPUs (AMD EPYC)."]}